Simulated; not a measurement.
{"formula": "Na3SrNp2S6", "space_group": "C2/m", "property": "band gap", "method": {"name": "HSE06, without phonons or spin–orbit coupling", "program": "dft", "known_error": "We have no test on such magnets, and in our tests on four magnetic dioxides of actinides HSE06 missed the measured gap by 0.3 eV on average."}, "notes": ["HSE06 with spin–orbit coupling isn't set up here for magnets.", "Spin–orbit coupling, which is left out, splits a partly filled f shell, and may change this gap markedly.", "Coordinates of k are in the reciprocal axes of the conventional cell.", "The remaining notes are on the crystal's structure and ground state.", "A partly filled 5f shell has several states in r²SCAN, and a calculation can end in one that is up to 0.1 eV per atom above the lowest, with another gap and another ranking of the magnetic orders.", "The ground state's moments on neptunium are the spins alone, without the orbital moments that spin–orbit coupling brings. The real moments on neptunium, and their order, may be quite different, or they may vanish.", "r²SCAN puts the filled 5f levels of neptunium too high and the empty ones too low, which can close a gap, and then makes its magnetic order unreliable.", "r²SCAN can give a metal moments that are too large, or that the real one lacks, and can choose the wrong order."], "caution": "The crystal's structure or ground state is in some doubt; see the notes after the results.", "structure": {"cell": {"a": 17.735, "b": 4.095, "c": 8.207, "beta": 102.35}, "sites": [["Na", "2a", 0, 0, 0], ["Na", "4i", 0.3369, 0, 0.6686], ["Sr", "2c", 0, 0, 0.5], ["Np", "4i", 0.3356, 0, 0.1691], ["S", "4i", 0.1708, 0, 0.6068], ["S", "4i", 0.1736, 0, 0.0666], ["S", "4i", 0.491, 0, 0.2399]], "relaxed_in": "r²SCAN", "starting_structure": "a calculated one from the Alexandria database"}, "values": {"band_gap_eV": 0.12, "gap_type": "direct", "valence_top_at": "zone-boundary point k = (0.5, 0.5, 0)", "conduction_bottom_at": "zone-boundary point k = (0.5, 0.5, 0)", "least_direct_gap_eV": 0.12, "band_gap_with_spin_orbit_eV": null}, "ground_state": {"method": "r²SCAN", "program": "dft", "energy_above_hull_meV_per_atom": 18, "band_gap_eV": 0.0, "band_gap_with_spin_orbit_eV": 0.0, "magnetic_order": "ferromagnetic", "kind_of_order_is_decided_in_this_method": false}, "notes_on_the_results": {"notes": ["Both edges belong to the majority spin.", "The conduction bands are as low at the zone-boundary point k = (0.5, 0.5, −0.5), to within 0.01 eV.", "The remaining notes are on the crystal's structure and ground state.", "The magnetic order is undecided, since an order that lay near or below parallel spins in rougher runs has no final run on this structure.", "The ground state's bands, in r²SCAN, touch or overlap only slightly, and that functional can close a real gap."]}, "run_times": {"this_property": ["HSE06 single point with band energies, with its SCF unconverged, 2 runs (12 atoms, 63 k-points, bands at 20 k-points, spin-polarised): 44 to 50 s each on 32 vCPUs (AMD EPYC).", "PBEsol+U single point, 2 runs (12 atoms, 12 k-points, spin-polarised): 5 to 49 s each on 4 vCPUs (AMD EPYC).", "PBEsol+U search for the lowest filling of the orbitals (12 atoms, 12 k-points, spin-polarised, light settings): 46 s on 4 vCPUs (AMD EPYC).", "HSE06 single point with band energies, 2 runs (12 atoms, 63 k-points, spin-polarised): 20 min (bands at 20 k-points) and 24 min (bands at 7 k-points) on 32 vCPUs (AMD EPYC).", "Together these used 25 vCPU-hours."]}}